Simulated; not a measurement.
{"formula": "FeRuPtAl", "space_group": "F-43m", "property": "relaxed structure and formation energy", "method": {"name": "r²SCAN", "program": "dft", "known_error": "On magnetic metals in our tests, it missed measured formation enthalpies by 0.08 eV per atom and volumes by 2% on average. Its competing phases and elements may have used any of our builds. Put on one zero, their energies agreed within 0.13 meV per atom in nine of ten, but about one magnetic run in fifty ended in another state."}, "notes": ["A learned potential took the relaxation's first steps, and DFT finished it. No distortion of lower symmetry was looked for, except any that an order of spins or orbitals brings, so the crystal may be unstable against one.", "The values with spin–orbit coupling rest on a further run, with no atom moved and the spins started along c. All the others leave it out.", "The hull is built from a list of measured and predicted phases of these elements, in the same method. Most of those were relaxed by a learned potential and then loosely by DFT, which in a few left the potential's cell as it was.", "In our tests the cohesive energies of 22 transition metals missed by 0.4 eV per atom on average, and a compound carries its elements' errors in proportion.", "The states at the Fermi level are averaged over about 0.1 eV.", "Our list of phases has no other structure of this formula, so none was compared.", "r²SCAN puts the magnetic metals Cr, Fe and Co too low in energy beside many of their compounds, so one that has been made can seem unstable, most of all where that element is among its competing phases. In our tests, the formation energies of CoSb, Co₂P, Zr₂Co, HfCo₂, FeGe, FeSi and Cr₃Si lay about 0.1 to 0.2 eV per atom above measured ones, but those of Pt's alloys with Cr or Fe (CrPt₃, FePt, FePt₃ and Fe₃Pt) lay about as far below.", "The magnetic orders were compared without spin–orbit coupling, which is strong on Ru, and can change which is lowest.", "r²SCAN can give a metal moments that are too large, or that the real one lacks, and can choose the wrong order."], "structure": {"cell": {"a": 6.025}, "sites": [["Fe", "4a", 0, 0, 0], ["Ru", "4c", 0.25, 0.25, 0.25], ["Pt", "4d", 0.75, 0.75, 0.75], ["Al", "4b", 0.5, 0.5, 0.5]], "relaxed_in": "r²SCAN", "before_relaxation": {"source": "a calculated one from the Alexandria database", "space_group": "F-43m", "cell": {"a": 6.059}, "sites": [["Fe", "4a", 0, 0, 0], ["Ru", "4c", 0.25, 0.25, 0.25], ["Pt", "4d", 0.75, 0.75, 0.75], ["Al", "4b", 0.5, 0.5, 0.5]]}}, "values": {"formation_energy_eV_per_atom": -0.593, "energy_above_hull_meV_per_atom": 6, "cohesive_energy_eV_per_atom": 5.65, "band_gap_eV": 0.0, "states_at_fermi_level_per_eV_per_atom": 0.35, "unenhanced_sommerfeld_coefficient_mJ_per_K2_per_mol_of_atoms": 0.83, "density_g_per_cm3": 11.51, "volume_Å3_per_atom": 13.67, "magnetic_order": "ferromagnetic", "kind_of_order_is_decided_in_this_method": true, "net_moment_μB_per_formula_unit": 4.54, "formation_energy_with_spin_orbit_eV_per_atom": -0.584, "band_gap_with_spin_orbit_eV": 0.0, "states_at_fermi_level_with_spin_orbit_per_eV_per_atom": 0.37, "dimensions_of_bonding": 3, "is_polar": false, "nearest_neighbours_Å": {"Fe–Pt": 2.61, "Fe–Ru": 2.61, "Ru–Al": 2.61}, "neighbours": {"Fe": "4 Ru at 2.61 Å, 4 Pt at 2.61 Å and 6 Al at 3.01 Å", "Ru": "4 Al at 2.61 Å, 4 Fe at 2.61 Å and 6 Pt at 3.01 Å", "Pt": "4 Fe at 2.61 Å, 4 Al at 2.61 Å and 6 Ru at 3.01 Å", "Al": "4 Ru at 2.61 Å, 4 Pt at 2.61 Å and 6 Fe at 3.01 Å"}, "lowest_mixture_of_other_formulas": [{"formula": "RuPtAl2", "space_group": "P4/mmm", "share_of_atoms": 0.5, "formation_energy_eV_per_atom": -1.01, "structure_is_from": "OQMD"}, {"formula": "Fe3Pt", "space_group": "Pm-3n", "share_of_atoms": 0.25, "formation_energy_eV_per_atom": -0.207, "structure_is_from": "Alexandria"}, {"formula": "FePt", "space_group": "P4/mmm", "share_of_atoms": 0.125, "formation_energy_eV_per_atom": -0.341, "structure_is_from": "the Materials Project"}, {"formula": "Ru", "share_of_atoms": 0.125}], "energy_above_that_mixture_meV_per_atom": 6}, "notes_on_the_results": {"notes": ["The formation energy is relative to ferromagnetic bcc Fe, hcp Ru, fcc Pt and fcc Al.", "The Fe₃Pt in the mixture lies 52 meV per atom below a measured form, which is in space group Pm-3m (COD 1523353)."]}, "run_times": {"relaxation_and_ground_state": ["The learned potential PET-OMat, first guess at the structure, which DFT may not use (4 atoms): 10 s on 4 vCPUs (Intel Xeon).", "r²SCAN single point, 9 runs: from 5 s (4 atoms, 8×8×8 k-mesh, light settings) to 44 s (8 atoms, 768 k-points, spin-polarised) on 4 vCPUs (AMD EPYC), summing to 2.4 min.", "r²SCAN relaxation (4 atoms, 9×9×9 k-mesh, spin-polarised, 4 steps): 14 s on 4 vCPUs (AMD EPYC).", "r²SCAN relaxation, 2 runs (spin-polarised): 12 s (4 atoms, 16×16×16 k-mesh, 5 steps) and 17 s (8 atoms, 768 k-points, 4 steps) on 16 vCPUs (AMD EPYC).", "r²SCAN single point with band energies, 2 runs (4 atoms, 16×16×16 k-mesh, spin-polarised): 20 s (bands at 5 k-points) and 25 s (bands at 145 k-points) on 4 vCPUs (AMD EPYC).", "r²SCAN single point with density of states (4 atoms, 14×14×14 k-mesh, spin-polarised): 18 s on 4 vCPUs (AMD EPYC).", "r²SCAN+SOC single point with density of states (4 atoms, 14×14×14 k-mesh): 29 s on 16 vCPUs (AMD EPYC).", "Together these used 31 vCPU-minutes."]}}